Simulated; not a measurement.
{"formula": "C14H26AuF6N10Ni2O4P", "space_group": "P-1", "property": "orbital make-up of the electronic states", "method": {"name": "r²SCAN+rVV10, with Löwdin's projections of the states", "program": "our DFT code", "known_error": "In our tests on 61 crystals, our DFT code and VASP agreed within 0.05 eV on a centre and 1 point on a share nine times in ten, but another choice of orbitals often changes a share by 10 to 60% of itself, and typically moves a centre by 0.1 eV, or by 0.3 for an early metal's d and 0.7 for a metal's p."}, "notes": ["Our DFT code projects the states on free atoms' orbitals, made orthogonal by Löwdin's method, and our own script averages over energy, so counts and shares are approximate.", "A shell's centre is the mean energy of the middle 80% of its filled states, over all its element's atoms, and its marks are the means around their 10% and 90% points. Its count includes its share of the bonds, so a formally empty shell has one too.", "Energies are from the valence-band top, and states are counted down to −12 eV. A shell may have gaps between its marks, so its centre is a mean and needn't be a level. Weight in a distant band can pull a mark far out, and the centre too.", "The shares of the highest filled and the lowest empty state are means over any states that are degenerate with them. Those within 0.3 eV can differ, since a flatter band nearby can outweigh that state.", "These states are calculated without spin–orbit coupling, which would split Au 5d.", "The remaining notes are on the crystal's structure and ground state.", "Without a U, the gap in r²SCAN+rVV10 of a compound with moments on an open d shell can be several times too narrow.", "r²SCAN+rVV10 can choose the wrong magnetic order, or give one to a crystal that really has none."], "caution": "Some of these results are doubtful; see the notes after them.", "structure": {"cell": {"a": 7.02, "b": 7.044, "c": 14.215, "alpha": 77.53, "beta": 76.34, "gamma": 76.52}, "sites": [["Ni", "2i", 0.339, 0.3355, 0.1837], ["Au", "1a", 0, 0, 0], ["C", "2i", 0.096, 0.5572, 0.3397], ["C", "2i", 0.1315, 0.1079, 0.0811], ["C", "2i", 0.151, 0.149, 0.882], ["C", "2i", 0.2766, 0.653, 0.2918], ["C", "2i", 0.3763, 0.8332, 0.6925], ["C", "2i", 0.4055, 0.5837, 0.9994], ["C", "2i", 0.4608, 0.6303, 0.6639], ["P", "1b", 0, 0, 0.5], ["O", "2i", 0.2744, 0.5834, 0.0766], ["O", "2i", 0.3982, 0.7068, 0.9214], ["N", "2i", 0.0703, 0.4305, 0.2749], ["N", "2i", 0.2117, 0.1768, 0.1236], ["N", "2i", 0.241, 0.2375, 0.8149], ["N", "2i", 0.4468, 0.5019, 0.2564], ["N", "2i", 0.4631, 0.1007, 0.2798], ["H", "2i", 0.0222, 0.489, 0.7708], ["H", "2i", 0.0363, 0.3278, 0.6453], ["H", "2i", 0.006, 0.3162, 0.3154], ["H", "2i", 0.117, 0.464, 0.4098], ["H", "2i", 0.2443, 0.7643, 0.2282], ["H", "2i", 0.2554, 0.8242, 0.7568], ["H", "2i", 0.3119, 0.7257, 0.3444], ["H", "2i", 0.3171, 0.9365, 0.6324], ["H", "2i", 0.3614, 0.0621, 0.3408], ["H", "2i", 0.3461, 0.5675, 0.6476], ["H", "2i", 0.4244, 0.3557, 0.4027], ["H", "2i", 0.4475, 0.4271, 0.7899], ["H", "2i", 0.4783, 1.0215, 0.7522], ["F", "2i", 0.0402, 0.0089, 0.3823], ["F", "2i", 0.1424, 0.7838, 0.5117], ["F", "2i", 0.1912, 0.1025, 0.4863]], "relaxed_in": "r²SCAN+rVV10", "starting_structure": "a measured one from the Crystallography Open Database"}, "values": {"filled_shells": {"Ni 3d": {"electrons_per_atom": 8.3, "centre_eV": -1.54, "lower_mark_eV": -4.4, "upper_mark_eV": -0.4}, "Au 5d": {"electrons_per_atom": 9.0, "centre_eV": -6.64, "lower_mark_eV": -10.7, "upper_mark_eV": -4.0}, "C 2p": {"electrons_per_atom": 2.6, "centre_eV": -5.83, "lower_mark_eV": -9.6, "upper_mark_eV": -3.5}, "P 3p": {"electrons_per_atom": 0.8, "centre_eV": -9.41, "lower_mark_eV": -9.4, "upper_mark_eV": -9.3}, "O 2p": {"electrons_per_atom": 4.7, "centre_eV": -4.4, "lower_mark_eV": -8.2, "upper_mark_eV": -1.6}, "N 2p": {"electrons_per_atom": 3.8, "centre_eV": -5.4, "lower_mark_eV": -8.9, "upper_mark_eV": -2.5}, "H 1s": {"electrons_per_atom": 0.6, "centre_eV": -6.37, "lower_mark_eV": -10.4, "upper_mark_eV": -3.2}, "F 2p": {"electrons_per_atom": 5.4, "centre_eV": -6.16, "lower_mark_eV": -9.2, "upper_mark_eV": -4.3}}, "shares_within_0.3_eV_of_the_valence_band_top_percent": {"Ni 3d": 41, "N 2p": 31, "O 2p": 15, "H 1s": 3, "C 2p": 3, "the rest": 8}, "shares_within_0.3_eV_of_the_conduction_band_bottom_percent": {"Au 5d": 27, "C 2p": 16, "N 2p": 5, "Ni 3d": 3, "H 1s": 1, "the rest": 48}, "shares_of_the_highest_filled_state_percent": {"Ni 3d": 39, "N 2p": 36, "O 2p": 10, "C 2p": 3, "H 1s": 3, "the rest": 9}, "shares_of_the_lowest_empty_state_percent": {"Au 5d": 27, "C 2p": 16, "N 2p": 5, "Ni 3d": 3, "H 1s": 1, "the rest": 48}}, "ground_state": {"method": "r²SCAN+rVV10", "program": "our DFT code", "energy_above_hull_meV_per_atom": 212, "magnetic_order": "antiferromagnetic"}, "notes_on_the_results": {"notes": ["What a shell has below the lowest energy that is counted, as in the 2s bands of N, O and F, is left out, so its count can be short. That limit may run through a band here, so the marks and centres of H 1s may depend on it.", "The rest of the states lies in shells that aren't named, such as most elements' outer s, or in no orbital, as between the atoms. At the conduction-band bottom it is so large that the named shells are a poor description. Most metals' empty p shells aren't projected on, so their neighbours' counts and shares take in part of that weight.", "The remaining notes are on the crystal's structure and ground state.", "Its volume ends 6% smaller than in the measured structure from which it began. The calculation leaves out thermal and zero-point expansion."]}, "run_times": {"this_property": ["Our DFT code, r²SCAN+rVV10 single point with density of states (64 atoms, 48 k-points, 324-point k-mesh for the density of states, spin-polarised): 15 min on 16 vCPUs (AMD EPYC)."]}}